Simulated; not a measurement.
{"formula": "Li3FeN2", "space_group": "Ibam", "property": "refractive index and optical absorption", "method": {"name": "r²SCAN by independent particles, moved to HSE06's gap, without excitons, local fields, phonons or spin–orbit coupling", "program": "dft", "known_error": "We have no test on magnets, and in our tests on 54 other crystals with direct gaps over 1.2 eV, it missed the refractive index measured below the gap by 3% on average."}, "notes": ["In a magnet one shift for all transitions is crude, and those within an ion's own shell, which colour many such crystals, are missing.", "HSE06 can open a false gap in a magnetic chalcogenide, pnictide or intermetallic compound of V, Cr, Fe, Co or Ni that is really a metal, or make a real gap far too wide: in one of our tests three times the measured one.", "The onsets share the error of HSE06's gap. In our tests on 44 magnetic insulators of 3d metals, HSE06 missed the measured gap, mostly an edge of absorption, by 0.7 eV on average, and was usually too wide.", "The remaining notes are on the crystal's structure and ground state.", "r²SCAN can choose the wrong magnetic order, or give one to a crystal that really has none."], "caution": "Some of these results are doubtful; see the notes after them.", "structure": {"cell": {"a": 4.828, "b": 9.579, "c": 4.758}, "sites": [["Li", "4a", 0, 0, 0.25], ["Li", "8g", 0, 0.2409, 0.25], ["Fe", "4b", 0.5, 0, 0.25], ["N", "8j", 0.2253, 0.3851, 0]], "relaxed_in": "r²SCAN", "starting_structure": "a calculated one from the Materials Project"}, "values": {"refractive_index_at_long_wavelengths": 2.36, "electronic_permittivity": 5.56, "refractive_index_at_589_nm": 2.5, "refractive_index_at_589_nm_by_polarisation": {"along a": 2.34, "along b": 2.34, "along c": 2.79}, "birefringence_at_long_wavelengths": 0.377, "birefringence_at_589_nm": 0.451, "abbe_number": 12, "onset_of_direct_absorption_at_1_per_μm_eV": 3.42, "onset_above_band_gap_eV": 0.29, "onset_of_direct_absorption_at_10_per_μm_eV": 3.51, "direct_absorption_at_589_nm_per_μm": 0, "efficiency_of_an_ideal_solar_cell_0.5_μm_thick_by_direct_absorption_percent": 1.5}, "ground_state": {"method": "r²SCAN", "program": "dft", "energy_above_hull_meV_per_atom": 0, "magnetic_order": "antiferromagnetic"}, "notes_on_the_results": {"notes": ["Every transition is moved up by 1.59 eV, which makes the least direct gap 3.40 eV, as in HSE06. The band gap in HSE06 is 3.12 eV, and without phonons nothing is absorbed between the two.", "The transition across r²SCAN's least direct gap is weak: its Kane energy 2|p|²/m is 0.03 eV, as a mean over polarisations (0.00 along a, 0.09 along b and 0.00 along c). No transition at that point up to 3.0 eV higher has a mean Kane energy of 1 eV.", "The polarisations' onsets lie close together: their spread, from where one reaches 1 per μm to where all do, is 0.05 eV.", "Up to 10 eV, the mean ε₂, smoothed, has 6 peaks, of which the lowest in energy and the most prominent are 9.5 at 4.4 eV, 6.3 at 5.4 eV, 6.1 at 6.0 eV and 6.7 at 6.8 eV.", "Sunlight (AM1.5G) offers 1.3 mA/cm² above the band gap of 3.12 eV, of which a film 500 nm thick on a mirror, with no reflection at its front, absorbs 0.6 by direct transitions. With only the radiative loss of a perfect absorber with that gap, a film's efficiency would be 1.5%.", "The order of its spins splits polarisations that the given structure makes alike, so the spread of the onsets is unsure, and the birefringence may owe something to that order.", "The remaining notes are on the crystal's structure and ground state.", "The crystal's relaxation began in space group C2/m with 12 atoms in the primitive cell, and ended within 0.03 Å of the higher symmetry of space group Ibam.", "Without a U, the gap in r²SCAN of a compound with moments on an open d shell can be several times too narrow."]}, "run_times": {"this_property": ["HSE06 single point with band energies (24 atoms, 30 k-points, bands at 11 k-points, spin-polarised): 38 s on 16 vCPUs (AMD EPYC).", "r²SCAN single point with independent-particle optics, 2 runs (24 atoms, 192 k-points, spin-polarised): 40 s (1 k-point for the optics, 52 empty bands) and 7.8 min (76 empty bands) on 16 vCPUs (AMD EPYC).", "Together these used 2.4 vCPU-hours."]}}